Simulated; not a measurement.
{"material": "amorphous SiO₂/largely crystalline HfO₂ with an oxide layer of 75% Pa and 25% Nb", "family": "dipole layers between amorphous silica and largely crystalline hafnia", "design": {"dopant": "Nb", "codopant": "Pa", "share": 75}, "added_cations_1e14_per_cm2": {"Nb": 1.81, "Pa": 5.44}, "method": "Learned potentials made this structure. NEP89 quenched the two films, and PET-MAD relaxed them, and then, with every mass set to 25 u, melted the middle of the stack at 5000 K, held it at 3200 K for 4.5 ps, cooled it to 1400 K in 9 ps and then to 100 K, and relaxed it. r²SCAN in our DFT code at 500 eV (PAW, Γ point, dipole correction) then relaxed it for up to 12 steps, towards 0.12 eV/Å. Atoms tagged 0 stayed where the potentials put them, and those tagged 2 moved as one body. The undoped stacks' and crystalline oxides' values were calculated beforehand in our DFT code, with the same PAW files. A threshold shift is the vacuum step of a blank, which is the same stack with a layer of HfO₂, less this stack's.", "check_against_measurements": {"summary": "This method missed its check against measured shifts twice. At first, against the stack with no layer, only three of La, Al, Y, Mg and Sc had the right sign, where four were asked. The blank was brought in after that, and Ti, Ta, Sr and three lanthanides were tried, the last with Y standing in for them in the melt. Differences between layers were then 0.32 V off (root mean square), where 0.25 was allowed and predicting no change gives 0.44. Against the blank, ten of the 11 shifts were too negative, and two of the three measured as positive weren't reproduced. The most negative shift was about twice the largest reported for it, and for the four new elements with negative measured shifts, differences were no better than predicting none. So the check supports a large change's direction, and not its size. Most measured doses are unknown, and two values are inferred from abstracts. The other elements, and the gap, thickness and energy, are unchecked.", "properties": {"threshold shift": {"bar": "missed, with differences between layers 0.32 V off, where 0.25 was allowed and predicting no change gives 0.44, and two of three measured positive shifts not reproduced", "least_change_taken_as_resolved": "0.75 V"}}}, "limits": "There is no silicon channel, gate metal or fixed charge, and the layer was put at the interface by hand. The potentials have no explicit long-range electrostatics. PET-MAD's energies favour large dipoles more than r²SCAN's do, so it probably exaggerates differences between layers. The slab's free faces can set its gap. The melt's height is fixed by an assumed volume for each oxide, which the added thickness mostly repeats.", "zero_of_the_shifts": "The blank only adds HfO₂ to HfO₂, which should shift nothing, yet its vacuum step lies 0.26 ± 0.05 V from that of the stack with no layer, for an unknown cause. So the zero of these shifts is unsure by about that much, and those from the blank were mostly more negative than the measured ones. This layer's mean shift is negative from the blank and positive from the stack with no layer, so the calculation doesn't show which way it moves a threshold.", "cells": 128, "threshold_shift_V": {"mean": -0.155, "standard_error": 0.06}, "added_thickness_angstrom": {"mean": 3.311, "standard_error": 0.022}, "slab_gap_r2SCAN_plus_HSE06_opening_eV": {"mean": 4.15, "standard_error": 0.061}, "energy_per_cation_from_crystalline_oxide_eV": {"mean": 0.109, "standard_error": 0.031}, "single_cells_shifts_V": [-0.9, 0.21, -0.95, -0.83, -0.23, 0.71, -0.31, -1.05, -0.59, 0.17, -0.98, -0.04, -0.87, -0.52, -0.68, 0.27, -0.05, -0.9, 0.78, 1.03, -1.24, 0.19, -0.52, -0.75, -0.17, -0.05, -1.02, 0.22, -0.11, -0.46, -0.06, -0.49, 0.22, 0.3, 0.69, -0.99, -0.89, 0.42, -0.09, -0.72, -1.28, 0.12, -0.2, 0.4, 0.03, 0.95, 0.33, 0.49, 0.55, 0.25, -0.13, -0.2, 0.42, 0.92, 0.98, -0.64, 0.08, 0.2, -0.24, -0.48, 0.42, -0.68, -0.19, -0.6, -1.39, 0.4, 1.63, -0.13, -1.29, 0.65, -0.81, 0.83, 2.03, -0.51, -0.05, -0.72, -0.97, -1.43, -0.53, 1.45, -0.53, 0.3, -0.36, -0.24, 0.22, -0.28, -1.57, 0.4, -1.62, -0.59, 0.95, -1.02, 0.59, 0.25, 0.21, -0.06, -1.03, -0.2, -0.32, -1.24, -0.15, 0.33, 0.35, -0.45, 1.2, 0.29, -0.88, 0.09, 0.21, -0.3, 0.19, -0.43, -0.48, -0.19, 0.37, 0.36, -0.25, -0.91, -0.91, -0.68, -0.08, 0.41, -0.17, -0.79, -0.8, 0.76, 0.36, -0.5], "report": "Means over 128 cells, each ± its standard error. Learned potentials melted, quenched and relaxed them, and r²SCAN relaxed their middles further.\nThreshold shift from the blank: −0.15 ± 0.06 V. Single cells scatter by 0.68 V, with quartiles of −0.68, −0.17 and +0.30 V.\nThat is a dipole of −0.06 ± 0.02 D for each added cation, counted positive where the hafnia's side is positive.\nFrom the stack with no layer, the shift would be +0.11 ± 0.06 V. The check against measurements didn't settle which zero is better. The two zeros give opposite signs here.\nFormal ionic charges on the same atoms, with no electronic screening, would give −0.31 ± 0.37 V from the blank.\nIn 4 of the cells, HSE06 at fixed atoms moves the shift by −0.05 ± 0.03 V. That isn't included.\nNo measured shift was compared for Nb.\nNo measured shift was compared for Pa.\nNb: effective coordination number 4.8, with Nb–O bonds of 1.93 Å. Of its oxygens, 21% also bind Si and 52% Hf. Its depths have a standard deviation of 1.9 Å.\nPa: effective coordination number 5.4, with Pa–O bonds of 2.18 Å. Of its oxygens, 27% also bind Si and 55% Hf. Its depths have a standard deviation of 2.0 Å.\nAgainst the stack with no layer, Si–O–Si bridges change by −1.7 ± 0.2 a cell, and oxygens on just one Si by +3.5 ± 0.4. Against the blank, whose HfO₂ itself opens about two bridges, they change by +0.3 ± 0.2 and −0.6 ± 0.4.\nThickness added to the stack with no layer: +3.31 ± 0.02 Å. The melt was held 3.27 Å taller, by an assumed 45.0 Å³ for each added cation with its oxygen, so this thickness mostly repeats an input.\nGap of the whole slab: 4.15 ± 0.06 eV, against 5.09 in the blank. It is r²SCAN's mean of 2.74 eV, plus the 1.41 eV that HSE06 adds in 4 of the cells.\nIn r²SCAN the highest filled state lies 93% on O, with 42% in the two unmelted outer layers. In r²SCAN the lowest empty state lies 86% on Pa, 11% on O, with 1% in the two unmelted outer layers. A state's shares are as our DFT code divides it among the atoms, and another division would give other shares.\nEnergy to take in a cation from Nb₂O₅ (space group 15, relaxed in r²SCAN in VASP) and Pa₂O₅ (space group 15, relaxed in r²SCAN in VASP): +0.11 ± 0.03 eV. It includes what the fast quench leaves in the glass.\nr²SCAN's root mean square force on the melted atoms was 0.32 eV/Å before it relaxed them. The largest force left in a cell has a median of 0.10 eV/Å, and is at most 1.43.", "run_times": ["melt and quench of 2 cells with the learned potential PET-MAD, 64 runs (172 atoms): 2,257 to 5,533 s each on 4 vCPUs (AMD EPYC, Intel Xeon).", "r²SCAN relaxation in our DFT code, 128 runs (172 atoms): 308 to 2,374 s each on 16 vCPUs (AMD EPYC, Intel Xeon).", "HSE06 single point in our DFT code, 4 runs (172 atoms): 555 to 691 s each on 16 vCPUs (AMD EPYC)."]}